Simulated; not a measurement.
{"formula": "Pa4H15", "space_group": "I-43d", "property": "Bader charges", "method": {"name": "r²SCAN, with Bader's analysis of the density", "program": "our DFT code", "known_error": "In our tests on over 100 crystals, our DFT code's and VASP's mean charges of an element differed by 0.01 e in the median, and by about 0.3 e at most, in perchlorates, where our DFT code's match a calculation with all the electrons."}, "notes": ["A Bader charge is not an oxidation state: in a salt it's usually smaller, and in an alloy it also counts how the atoms share the space.", "Our own script averages the atoms' charges, and gives any maximum of the density on a bond between two like atoms of a non-metal or metalloid to those atoms.", "Electrons between the atoms, as in an electride, count as an atom's unless the density has a maximum there.", "The values leave out spin–orbit coupling.", "The remaining notes are on the crystal's structure and ground state.", "Few compounds of Pa have been made, so a missing competing phase is likelier than usual.", "A partly filled 5f shell has several states in r²SCAN, and a calculation can end in one that is up to 0.1 eV per atom above the lowest, with another gap and another ranking of the magnetic orders. In our tests, r²SCAN's volumes for metals with moments on uranium, plutonium or americium ran from 6% too small to 15% too large.", "The ground state's moments on protactinium are the spins alone, without the orbital moments that spin–orbit coupling brings. The real moments on protactinium, and their order, may be quite different, and in many such metals they vanish.", "DFT can miss strong correlation in the 5f bands of protactinium, so the real states at the Fermi level may be quite different.", "r²SCAN can give a metal moments that are too large, or that the real one lacks, and can choose the wrong order."], "structure": {"cell": {"a": 8.83}, "sites": [["Pa", "16c", 0.2101, 0.2101, 0.2101], ["H", "12a", 0.375, 0, 0.25], ["H", "48e", 0.0272, 0.3737, 0.1576]], "relaxed_in": "r²SCAN", "starting_structure": "a guess, made by putting other elements into another crystal's structure, and relaxing or resizing it with learned potentials"}, "values": {"mean_charges_e": {"Pa": 2.14, "H": -0.57}, "mean_basin_volumes_Å3": {"Pa": 18.5, "H": 6.5}}, "ground_state": {"method": "r²SCAN", "program": "our DFT code", "energy_above_hull_meV_per_atom": 0, "magnetic_order": "ferromagnetic"}, "run_times": {"this_property": ["Our DFT code, r²SCAN single point with Bader charges (38 atoms, 7×7×7 k-mesh, spin-polarised): 96 s on 16 vCPUs (Intel Xeon)."]}}